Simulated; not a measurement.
{"formula": "Y2Pd2Pt4P", "space_group": "I4/mmm", "property": "electric field gradients and quadrupole couplings", "method": {"name": "r²SCAN", "program": "dft", "known_error": "In our tests on 74 crystals, 83 quadrupole couplings of various elements lay typically 10% from the measured ones, and within 25% four times in five, though small ones can be far off."}, "notes": ["The gradients are for atoms at rest. Vzz is the tensor's principal value of largest size.", "Spin–orbit coupling is left out, which can move the gradients at and beside Pt. In our tests it moved some heavy elements' by next to nothing, and Bi's in Bi₂Se₃ by over half."], "caution": "Some of these results are doubtful; see the notes after them.", "structure": {"cell": {"a": 6.093, "c": 8.551}, "sites": [["Y", "4d", 0, 0.5, 0.25], ["Pd", "4e", 0, 0, 0.2694], ["Pt", "8h", 0.2659, 0.2659, 0], ["P", "2a", 0, 0, 0]], "relaxed_in": "r²SCAN", "starting_structure": "a calculated one from the Alexandria database"}, "values": {"sites": {"Y": {"Vzz_1e21_V_per_m2": -2.38, "asymmetry": 0.0}, "Pd": {"Vzz_1e21_V_per_m2": null}, "Pt": {"Vzz_1e21_V_per_m2": null}, "P": {"Vzz_1e21_V_per_m2": 0.1, "asymmetry": 0.0, "Vzz_axis": "along c (towards a neighbouring Pd)"}}}, "ground_state": {"method": "r²SCAN", "program": "dft", "energy_above_hull_meV_per_atom": 69, "magnetic_order": "none"}, "notes_on_the_results": {"notes": ["In 10²¹ V/m², Vzz comes out as −3.28 (asymmetry 0.00) at Pd and −8.01 (asymmetry 0.74) at Pt. That isn't given as a value, since it's what is left of large parts that cancel, on which our codes have disagreed.", "At P, a coarser mesh of k-points changes the gradient by 22%.", "By Löwdin's projections, P's p orbital along the axis of Vzz holds 1.23 electrons, and the two across it 1.20 each on average. These counts move charge from anions to cations, so they compare only between sites with like neighbours, and to about 0.03 electron. In our tests an imbalance of under 0.2 electron followed the gradient poorly.", "At Y, a coarser mesh of k-points may change the gradient by up to a quarter, or by 0.04 × 10²¹ V/m² where it is small."]}, "run_times": {"this_property": ["r²SCAN single point with electric field gradients (9 atoms, 14×14×14 k-mesh): 14 s on 16 vCPUs (AMD EPYC).", "r²SCAN single point with electric field gradients (9 atoms, 11×11×11 k-mesh): 15 s on 4 vCPUs (AMD EPYC).", "r²SCAN single point (9 atoms, 8×8×8 k-mesh): 11 s on 4 vCPUs (AMD EPYC).", "Together these used 5.5 vCPU-minutes."]}}